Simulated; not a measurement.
{"formula": "SrPd4SnAs2", "space_group": "P4/mmm", "property": "relaxed structure and formation energy", "method": {"name": "r²SCAN", "program": "dft", "known_error": "On compounds other than oxides and halides in our tests, it missed measured formation enthalpies by 0.06 eV per atom and volumes by 1.6% on average. Its competing phases and elements may have used any of our builds. Put on one zero, their energies agreed within 0.13 meV per atom in nine of ten, but about one magnetic run in fifty ended in another state."}, "notes": ["A learned potential took the relaxation's first steps, and DFT finished it. No distortion of lower symmetry was looked for, except any that an order of spins or orbitals brings, so the crystal may be unstable against one.", "The values with spin–orbit coupling rest on a further run, with no atom moved. All the others leave it out.", "The hull is built from a list of measured and predicted phases of these elements, in the same method. Most of those were relaxed by a learned potential and then loosely by DFT, which in a few left the potential's cell as it was.", "In our tests the cohesive energies of 22 transition metals missed by 0.4 eV per atom on average, and a compound carries its elements' errors in proportion.", "The states at the Fermi level are averaged over about 0.1 eV.", "Our list of phases has no other structure of this formula, so none was compared.", "r²SCAN puts grey tin, the reference for Sn, about 0.1 eV per atom too far below white tin, the metal (against the real difference in Mehl et al., arXiv:2010.07168). So a metal's formation energy can be about 0.1 eV too high for each Sn atom, as our fit to measured intermetallics also finds, with a wide scatter. That changes its energy above the hull only where elemental Sn is a competing phase."], "values": {"formation_energy_eV_per_atom": -0.672, "energy_above_hull_meV_per_atom": 51, "cohesive_energy_eV_per_atom": 4.07, "band_gap_eV": 0.0, "states_at_fermi_level_per_eV_per_atom": 0.39, "unenhanced_sommerfeld_coefficient_mJ_per_K2_per_mol_of_atoms": 0.91, "density_g_per_cm3": 8.28, "volume_Å3_per_atom": 19.6, "magnetic_order": "none", "formation_energy_with_spin_orbit_eV_per_atom": -0.668, "band_gap_with_spin_orbit_eV": 0.0, "states_at_fermi_level_with_spin_orbit_per_eV_per_atom": 0.39, "dimensions_of_bonding": 3, "is_polar": false, "nearest_neighbours_Å": {"Pd–As": 2.53, "Pd–Sn": 2.68, "Sr–Pd": 3.34}, "neighbours": {"Sr": "8 Pd at 3.34 Å and 8 As at 3.36 Å", "Pd": "2 As at 2.53 Å, 2 Sn at 2.68 Å, 5 Pd (1 at 3.08 and 4 at 3.11 Å) and 2 Sr at 3.34 Å", "Sn": "8 Pd at 2.68 Å [cube]", "As": "4 Pd at 2.53 Å, 1 As at 2.53 Å and 4 Sr at 3.36 Å"}, "lowest_mixture_of_other_formulas": [{"formula": "Pd2Sn", "space_group": "Pnma", "share_of_atoms": 0.375, "formation_energy_eV_per_atom": -0.528, "structure_is_from": "the Materials Project"}, {"formula": "Sr2Pd3As3", "space_group": "Immm", "share_of_atoms": 0.364, "formation_energy_eV_per_atom": -0.951, "structure_is_by_analogy": true}, {"formula": "SrPd3As2", "space_group": "C2/m", "share_of_atoms": 0.136, "formation_energy_eV_per_atom": -0.784, "structure_is_from": "Alexandria"}, {"formula": "SrPd4As6", "space_group": "C2/c", "share_of_atoms": 0.125, "formation_energy_eV_per_atom": -0.581, "structure_is_by_analogy": true}], "energy_above_that_mixture_meV_per_atom": 51}, "structure": {"cell": {"a": 4.399, "c": 8.106}, "sites": [["Sr", "1a", 0, 0, 0], ["Pd", "4i", 0, 0.5, 0.3103], ["Sn", "1b", 0, 0, 0.5], ["As", "2h", 0.5, 0.5, 0.1563]], "relaxed_in": "r²SCAN", "before_relaxation": {"source": "a calculated one from the Alexandria database", "space_group": "P4/mmm", "cell": {"a": 4.461, "c": 8.093}, "sites": [["Sr", "1a", 0, 0, 0], ["Pd", "4i", 0, 0.5, 0.3083], ["Sn", "1b", 0, 0, 0.5], ["As", "2h", 0.5, 0.5, 0.158]]}}, "notes_on_the_results": {"notes": ["Through its 8 As, Sr shares faces with 4 Sr, and edges with 4 Sr. That count leaves out Pd and Sn.", "The formation energy is relative to fcc Sr (ferromagnetic in r²SCAN, unlike the real metal; the moments lower that metal by about 8 meV per Sr atom), fcc Pd (ferromagnetic in r²SCAN, unlike the real metal; the moments lower that metal by about 10 meV per Pd atom), grey Sn and black As (not its usual form).", "No lower state came from starting with parallel spins."]}, "run_times": {"relaxation_and_ground_state": ["The learned potential PET-MAD, first guess at the structure, which DFT may not use (8 atoms): 14 s on 4 vCPUs (AMD EPYC).", "r²SCAN single point, 5 runs (8 atoms): from 7 s (192 k-points, light settings) to 13 s (576 k-points) on 4 vCPUs (AMD EPYC), summing to 53 s.", "r²SCAN relaxation (8 atoms, 294 k-points, 4 steps): 16 s on 4 vCPUs (AMD EPYC).", "r²SCAN relaxation (8 atoms, 576 k-points, 4 steps): 14 s on 16 vCPUs (AMD EPYC).", "r²SCAN single point with band energies (8 atoms, 294 k-points, bands at 148 k-points): 17 s on 4 vCPUs (AMD EPYC).", "r²SCAN single point with density of states (8 atoms, 128 k-points, 1,024-point k-mesh for the density of states): 19 s on 4 vCPUs (AMD EPYC).", "r²SCAN+SOC single point with density of states (8 atoms, 128 k-points, 1,024-point k-mesh for the density of states): 17 s on 16 vCPUs (AMD EPYC).", "Together these used 16 vCPU-minutes."]}}